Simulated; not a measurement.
{"formula": "CaAg2O4", "space_group": "I4_1/a", "property": "point defect", "of": {"defect": "Cl on O's site"}, "method": {"name": "r²SCAN supercell at one k-point, searched from several starting structures in PBEsol, relaxed in VASP, given its energies by single points in our DFT code, corrected for its size, and set against HSE06's band edges", "program": "VASP 6.6.1 for the supercells' structures, with our DFT code for their energies, our DFT code for the band edges and the permittivity, and pydefect 0.10.1 for the correction", "known_error": "Twenty donors' levels were 0.15 eV from measured ones on average, but the seven deeper than 0.1 eV were 0.4 off and the worst 1.4; formation energies were 0.5 eV off for Schottky and Frenkel pairs, nearly all in halides, and a like calculation of neutral oxygen vacancies was 0.8 eV off. All those tests but the oxygen vacancies' had VASP's energies for the supercells, and not our DFT code's. The cells weren't relaxed again in our DFT code, which would usually change the energies only slightly."}, "notes": ["Charges from +1 to −1 were calculated, in a supercell of 70 atoms whose images lie 10.1 Å apart. There, at one mean-value k-point, away from Γ, VASP relaxed eleven defect structures with PBEsol, and then, with r²SCAN, the best at each charge that the defect held. A relaxation stops, often at its first step in the second functional, once it is predicted to gain under 4 meV more in the first or 8 meV in the second, and that gain is counted. One that runs out of steps may have up to 50 meV left. The size correction (after Kumagai and Oba) uses a static permittivity of 10.5 to 13.5 by axis.", "The remaining notes are on the crystal's structure and ground state.", "In our tests on oxides and fluorides of Cu or Ag that is beyond divalent, the gap in r²SCAN was typically 45 to 65% narrower than HSE06's, which may itself be too wide."], "caution": "Some of these results are doubtful; see the notes after them.", "values": {"host_band_gap_eV": 2.48, "stable_charges": [1, 0], "further_charges_may_be_stable": true, "transition_levels": [{"charges": "+1/0", "above_valence_band_eV": null, "below_conduction_band_eV": null}], "formation_energy_with_fermi_level_at_valence_band_top_eV": {"+1": 0.11, "0": null}, "formation_energy_with_fermi_level_in_mid_gap_eV": 1.35, "growth_for_these_energies": {"chemical_potentials_from_elements_at_0_K_eV": {"Cl": -1.25, "O": -0.4}, "in_equilibrium_with": ["solid CaAgO₂ (structure by analogy)", "solid AgCl from the Materials Project", "solid Ag₃O from the Materials Project"]}, "unpaired_electrons": {"+1": 0, "0": 1}}, "structure": {"origin_choice": 2, "cell": {"a": 5.939, "c": 10.056}, "sites": [["Ag", "8c", 0, 0, 0], ["Ca", "4b", 0, 0.25, 0.625], ["O", "16f", 0.1488, 0.0456, 0.8233]], "relaxed_in": "r²SCAN", "starting_structure": "a calculated one from the Materials Project"}, "ground_state": {"method": "r²SCAN", "program": "our DFT code", "energy_above_hull_meV_per_atom": 0, "magnetic_order": "none"}, "notes_on_the_results": {"notes": ["Aligned by the mean electrostatic potential, HSE06's valence-band top lies 0.92 eV below r²SCAN's, and its conduction-band bottom 0.26 eV above r²SCAN's, whose gap is 1.30 eV with the supercell's settings. Unless it is said below, a deep level stays put while those edges move, so its depth changes by that edge's shift.", "The formation energies and levels are from single points in our DFT code with r²SCAN, at the same k-point, on the structures that VASP relaxed: the perfect cell's and the defect's at charges of +1, 0 and −1, and also as the trapped electron distorts it. The elements' energies are our DFT code's too, as the chemical potentials are. The structures, the spins, the orbitals that decide which states count and the relaxation that follows a capture are VASP's. So are r²SCAN's own gap and band edges above.", "It isn't known whether the defect can turn negative.", "At a charge of +1, it has 2 Ag at 2.27 Å, 2 Ca at 2.67 to 2.72 Å and 1 O at 2.74 Å, where O had 2 Ag at 2.00 Å, 2 Ca at 2.47 to 2.50 Å and 1 O at 2.68 Å. At a charge of 0 the defect has the localised electron. 33% of its orbital is on one Ag, with 41% in all on three O and 7% on one Cl nearby. The Ag's 3 bonds to O, of 1.96 to 2.01 Å, lengthen by 0.08 Å, and its bond to Cl, of 2.27 Å, lengthens by 0.10 Å.", "By these energies the crystal can't form from O₂ at 1000 K and 1 bar (−1.10 eV for O), so the growth that needs the least of that gas is taken, whether or not it is the best.", "The following capture's numbers are only for information, and aren't settled, since the energy of one of its two charges isn't. At a charge of 0 the defect can capture a hole from the valence-band top, which frees 1.88 eV. The atoms then move, by 1.4 amu^½ Å in mass-weighted distance, and give 0.37 eV to phonons, so the emission peaks at 1.51 eV. Of that relaxation, 0.08 eV is the correction for the cell's size, mostly for the ions' polarisation beyond it. The motion and its forces are only those within the cell. By the forces that set off that motion, the phonons' mean energy is 48 meV, and so the Huang–Rhys factor is 7.7. That makes the band 0.31 eV wide at half its height in the cold, and 0.37 eV at 300 K. The two states' parabolas cross 1.6 eV up, which is the classical barrier to capture without light. Any error in HSE06's gap passes into these energies.", "At a charge of −1 the extra electrons spread widely from each of the search's usual starting structures that settled in PBEsol, whose conduction band lies too low. So four distorted starting structures were relaxed again at a k-point where that band lies 0.23 eV higher. None gave a settled structure with those electrons localised in the gap. A DX centre isn't ruled out.", "At a charge of 0 the electron is loosely trapped. In our tests such ones came out up to 1.1 eV deeper than in HSE06, so that charge's energy and levels aren't settled.", "These numbers aren't settled, and are only for information. With the Fermi level at the valence-band top, the formation energy came out at 1.99 eV at a charge of 0. A localised carrier's energy is from an orbital of the distorted cell without it, and moves with its band edge from r²SCAN to HSE06. Counted from the valence-band top, the runs put the level (+1/0) at 1.88 eV.", "The supercell's shape and volume were held, and the strain around this Cl reaches its images, so the formation energies may be too high or too low.", "Only the nearest neighbours are listed, so longer bonds may be left out. HSE06 often makes so wide a gap too narrow, by a few tenths of an eV or, in the widest, by over 2 eV, so levels may lie further from one edge or both than is given, and one just inside the true gap may be missed. The edges' error also passes into the formation energies of charged states, and of those with a shallow or localised carrier.", "The remaining notes are on the crystal's structure and ground state.", "Learned potentials relaxed some other structures of this formula and put them higher, and DFT didn't calculate them, so one may still be lower."]}, "run_times": {"this_property": ["Our DFT code, r²SCAN single point (14 atoms, 4×4×4 k-mesh): 6 s on 4 vCPUs (Intel Xeon Platinum 8488C).", "Our DFT code, HSE06 single point with band energies (14 atoms, 5×5×5 k-mesh, bands at 2 k-points): 89 s on 16 vCPUs (Intel Xeon).", "Our DFT code, r²SCAN single point with band energies (14 atoms, 5×5×5 k-mesh, bands at 4 k-points): 15 s on 4 vCPUs (Intel Xeon).", "Our DFT code, r²SCAN DFPT Γ-point phonons, permittivity and Born charges with their ground state (14 atoms, 128 k-points, further k-points of its own for the field's response): 41 s on 16 vCPUs (AMD EPYC).", "pydefect, finite-size charge corrections, 15 runs: 2 to 4 s each on 4 vCPUs, summing to 42 s.", "Our DFT code, r²SCAN single point, 5 runs (70 atoms, 1 k-point): from 19 s to 1.9 min (spin-polarised, charged cell) on 4 vCPUs (Intel Xeon), summing to 5.2 min.", "Our DFT code, r²SCAN single point with band energies (14 atoms, 5×5×5 k-mesh, bands at 15 k-points): 14 s on 4 vCPUs (Intel Xeon).", "Its runs, timed or not, include those on the perfect crystal, and any on an element, but not those behind its hull of competing phases."]}}